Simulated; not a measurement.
{"formula": "Cs2PoBr2Cl4", "space_group": "I4/mmm", "property": "Bader charges", "method": {"name": "r²SCAN+rVV10, with Bader's analysis of the density", "program": "our DFT code", "known_error": "In our tests on over 100 crystals, our DFT code's and VASP's mean charges of an element differed by 0.01 e in the median, and by about 0.3 e at most, in perchlorates, where our DFT code's match a calculation with all the electrons."}, "notes": ["A Bader charge is not an oxidation state: in a salt it's usually smaller, and in an alloy it also counts how the atoms share the space.", "Our own script averages the atoms' charges, and gives any maximum of the density on a bond between two like atoms of a non-metal or metalloid to those atoms.", "The values leave out spin–orbit coupling.", "The remaining notes are on the crystal's structure and ground state.", "Nearly all the compounds of Po from which the hull is built are copies of like elements' compounds, so a missing competing phase is likelier than usual.", "Without spin–orbit coupling, the gap in r²SCAN+rVV10 of a compound of Pb, Bi or Po can be far wider than the real one, as it is in PbTe and Bi₂Te₃.", "With spin–orbit coupling a gap in r²SCAN+rVV10 is usually too narrow, so it needn't be nearer the real one than the gap without."], "values": {"mean_charges_e": {"Cs": 0.87, "Po": 1.87, "Br": -0.55, "Cl": -0.63}, "mean_basin_volumes_Å3": {"Cs": 37.8, "Po": 18.9, "Br": 37.5, "Cl": 32.9}}, "structure": {"cell": {"a": 7.568, "c": 10.514}, "sites": [["Cs", "4d", 0, 0.5, 0.25], ["Po", "2a", 0, 0, 0], ["Br", "4e", 0, 0, 0.2624], ["Cl", "8h", 0.244, 0.244, 0]], "relaxed_in": "r²SCAN+rVV10", "starting_structure": "a guess, made by putting other elements into another crystal's structure, with its cell estimated from like compounds, by learned potentials and a fit to DFT's volumes"}, "ground_state": {"method": "r²SCAN+rVV10", "program": "our DFT code", "energy_above_hull_meV_per_atom": 3, "magnetic_order": "none"}, "run_times": {"this_property": ["Our DFT code, r²SCAN+rVV10 single point with Bader charges (9 atoms, 5×5×5 k-mesh): 32 s on 4 vCPUs (Intel Xeon)."]}}